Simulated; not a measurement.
{"formula": "Zr2FeP", "space_group": "P2_1/m", "property": "relaxed structure and formation energy", "method": {"name": "r²SCAN", "program": "dft", "known_error": "On magnetic metals in our tests, it missed measured formation enthalpies by 0.08 eV per atom and volumes by 2% on average. Its competing phases and elements may have used any of our builds. Put on one zero, their energies agreed within 0.13 meV per atom in nine of ten, but about one magnetic run in fifty ended in another state."}, "notes": ["A learned potential took the relaxation's first steps, and DFT finished it. No distortion of lower symmetry was looked for, except any that an order of spins or orbitals brings, so the crystal may be unstable against one.", "The hull is built from a list of measured and predicted phases of these elements, in the same method. Most of those were relaxed by a learned potential and then loosely by DFT, which in a few left the potential's cell as it was.", "In our tests the cohesive energies of 22 transition metals missed by 0.4 eV per atom on average, and a compound carries its elements' errors in proportion.", "The states at the Fermi level are averaged over about 0.1 eV.", "A label such as Zr1 counts that element's sites, in the structure's order.", "The formation energy is relative to ω-Zr (lower in r²SCAN than its usual form), ferromagnetic bcc Fe and black P (measured enthalpies usually start from red P or else from white P, which lies higher).", "Our list of phases has no other structure of this formula, so none was compared.", "r²SCAN puts the magnetic metals Cr, Fe and Co too low in energy beside many of their compounds, so one that has been made can seem unstable, most of all where that element is among its competing phases. In our tests, the formation energies of CoSb, Co₂P, Zr₂Co, HfCo₂, FeGe, FeSi and Cr₃Si lay about 0.1 to 0.2 eV per atom above measured ones, but those of Pt's alloys with Cr or Fe (CrPt₃, FePt, FePt₃ and Fe₃Pt) lay about as far below.", "r²SCAN can give a metal moments that are too large, or that the real one lacks, and can choose the wrong order."], "structure": {"cell": {"a": 5.326, "b": 3.599, "c": 7.604, "beta": 109.69}, "sites": [["Zr", "2e", 0.2135, 0.25, 0.4257], ["Zr", "2e", 0.7178, 0.25, 0.931], ["Fe", "2e", 0.1287, 0.25, 0.7836], ["P", "2e", 0.6379, 0.25, 0.2861]], "relaxed_in": "r²SCAN", "before_relaxation": {"source": "a calculated one from the Alexandria database", "space_group": "P2_1/m", "cell": {"a": 5.272, "b": 3.657, "c": 7.456, "beta": 110.18}, "sites": [["Zr", "2e", 0.2015, 0.25, 0.4158], ["Zr", "2e", 0.7288, 0.25, 0.9389], ["Fe", "2e", 0.1398, 0.25, 0.7829], ["P", "2e", 0.6391, 0.25, 0.2878]]}}, "values": {"formation_energy_eV_per_atom": -0.818, "energy_above_hull_meV_per_atom": 124, "cohesive_energy_eV_per_atom": 5.68, "band_gap_eV": 0.0, "states_at_fermi_level_per_eV_per_atom": 0.52, "unenhanced_sommerfeld_coefficient_mJ_per_K2_per_mol_of_atoms": 1.22, "density_g_per_cm3": 6.52, "volume_Å3_per_atom": 17.15, "magnetic_order": "antiferromagnetic", "kind_of_order_is_decided_in_this_method": true, "net_moment_μB_per_formula_unit": 0.0, "dimensions_of_bonding": 3, "is_polar": false, "nearest_neighbours_Å": {"Fe–P": 2.35, "Zr–Fe": 2.67}, "neighbours": {"Zr1": "3 Fe (2 at 2.67 and 1 at 2.90 Å), 4 P (2 at 2.74, 1 at 2.80 and 1 at 2.89 Å) and 8 Zr (4 at 3.38, 2 at 3.39 and 2 at 3.60 Å)", "Zr2": "4 Fe (2 at 2.72, 1 at 2.77 and 1 at 2.95 Å), 3 P (2 at 2.73 and 1 at 2.87 Å) and 8 Zr at 3.35 to 3.60 Å", "Fe": "2 P at 2.35 Å (100° apart) and 7 Zr at 2.67 to 2.95 Å", "P": "2 Fe at 2.35 Å (100° apart) and 7 Zr at 2.73 to 2.89 Å"}, "shortest_distances_of_other_pairs_Å": {"Fe–Fe": 3.6}, "lowest_mixture_of_other_formulas": [{"formula": "Zr3P2", "space_group": "Pnma", "share_of_atoms": 0.625, "formation_energy_eV_per_atom": -1.387, "structure_is_by_analogy": true}, {"formula": "ZrFe2", "space_group": "Fd-3m", "share_of_atoms": 0.375, "formation_energy_eV_per_atom": -0.199, "structure_is_from": "the Materials Project"}], "energy_above_that_mixture_meV_per_atom": 124}, "notes_on_the_results": {"notes": ["Through its 4 P, Zr1 shares edges with 5 Zr, and corners with 14 Zr (Zr–P–Zr 75 to 151°). Through its 3 P, Zr2 shares edges with 3 Zr, and corners with 12 Zr (Zr–P–Zr 75 to 151°). That count leaves out Fe.", "The relaxed crystal is itself among the listed phases, one built by analogy with a form of Zr₂NiP."]}, "run_times": {"relaxation_and_ground_state": ["The learned potential PET-OMat, first guess at the structure, which DFT may not use (8 atoms): 10 s on 4 vCPUs (AMD EPYC).", "r²SCAN single point, 2 runs (8 atoms): 15 s (320 k-points, light settings) and 19 s (80 k-points, spin-polarised) on 4 vCPUs (Intel Xeon).", "r²SCAN single point, 20 runs (spin-polarised): from 8 s (8 atoms, 320 k-points, light settings) to 36 s (16 atoms, 144 k-points, light settings) on 16 vCPUs, summing to 6.6 min.", "r²SCAN relaxation, 3 runs (spin-polarised): from 25 s (8 atoms, 288 k-points, 6 steps) to 76 s (16 atoms, 144 k-points, 6 steps) on 16 vCPUs (Intel Xeon), summing to 2.4 min.", "r²SCAN single point with band energies (8 atoms, 630 k-points, bands at 452 k-points, spin-polarised): 30 s on 16 vCPUs (AMD EPYC).", "Together these used 2.6 vCPU-hours."]}}